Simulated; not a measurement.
{"formula": "P2Se", "space_group": "Cm", "property": "Bader charges", "method": {"name": "r²SCAN+rVV10, with Bader's analysis of the density", "program": "our DFT code", "known_error": "In our tests on over 100 crystals, our DFT code's and VASP's mean charges of an element differed by 0.01 e in the median, and by about 0.3 e at most, in perchlorates, where our DFT code's match a calculation with all the electrons."}, "notes": ["Sites are numbered by element in the order of the structure's list, and are given only where an element's atoms differ by 0.05 e or more.", "A Bader charge is not an oxidation state: in a salt it's usually smaller, and in an alloy it also counts how the atoms share the space.", "Our own script averages the atoms' charges, and gives any maximum of the density on a bond between two like atoms of a non-metal or metalloid to those atoms."], "caution": "The crystal's structure or ground state is in some doubt; see the notes after the results.", "structure": {"cell": {"a": 10.537, "b": 3.329, "c": 8.79, "beta": 103.4}, "sites": [["P", "2a", 0, 0, 0], ["P", "2a", 0.1804, 0, 0.9055], ["P", "2a", 0.4257, 0, 0.6462], ["P", "2a", 0.6436, 0, 0.7319], ["Se", "2a", 0.5679, 0, 0.1811], ["Se", "2a", 0.9184, 0, 0.4642]], "relaxed_in": "r²SCAN+rVV10", "starting_structure": "a calculated one from the Alexandria database"}, "values": {"mean_charges_e": {"P": 0.12, "Se": -0.24}, "charges_of_unlike_sites_e": {"P1": 0.26, "P2": -0.02, "P3": 0.26, "P4": -0.02}, "mean_basin_volumes_Å3": {"P": 21.0, "Se": 32.7}}, "ground_state": {"method": "r²SCAN+rVV10", "program": "our DFT code", "energy_above_hull_meV_per_atom": 76, "magnetic_order": "none"}, "notes_on_the_results": {"notes": ["The remaining notes are on the crystal's structure and ground state.", "At its size, the gap in r²SCAN+rVV10 is typically 20 to 40% too narrow, by our tests, and can be under half the real one."]}, "run_times": {"this_property": ["Our DFT code, r²SCAN+rVV10 single point with Bader charges (6 atoms, 288 k-points): 20 s on 4 vCPUs (AMD EPYC)."]}}